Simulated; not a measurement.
{"formula": "Cs2ZrF6", "space_group": "P-3m1", "property": "relaxed structure and formation energy", "method": {"name": "r²SCAN", "program": "dft", "known_error": "On oxides and halides in our tests, it missed measured formation enthalpies by 0.07 eV per atom and volumes by 1% on average. Its competing phases and elements may have used one too. Put on one zero, their energies agreed within 0.13 meV per atom in nine of ten, but about one magnetic run in fifty ended in another state."}, "notes": ["A learned potential took the relaxation's first steps, and DFT finished it. No distortion of lower symmetry was looked for, except any that an order of spins or orbitals brings, so the crystal may be unstable against one.", "The hull is built from a list of measured and predicted phases of these elements, in the same method. Most of those were relaxed by a learned potential and then loosely by DFT, which in a few left the potential's cell as it was.", "In our tests the cohesive energies of 22 transition metals missed by 0.4 eV per atom on average, and a compound carries its elements' errors in proportion.", "The formation energy is relative to bcc Cs, ω-Zr (lower in r²SCAN than its usual form) and F₂ molecules.", "The gap of a halide in r²SCAN is typically 25 to 35% too narrow, by our tests."], "structure": {"cell": {"a": 6.4, "c": 4.977}, "sites": [["Cs", "2d", "1/3", "2/3", 0.3023], ["Zr", "1a", 0, 0, 0], ["F", "6i", 0.1521, 0.8479, 0.7771]], "relaxed_in": "r²SCAN", "before_relaxation": {"source": "a measured one from the Crystallography Open Database", "space_group": "P-3m1", "cell": {"a": 6.41, "c": 5.01}, "sites": [["Cs", "2d", "1/3", "2/3", 0.308], ["Zr", "1a", 0, 0, 0], ["F", "6i", 0.16, 0.84, 0.802]]}}, "values": {"formation_energy_eV_per_atom": -3.694, "energy_above_hull_meV_per_atom": 0, "cohesive_energy_eV_per_atom": 5.06, "band_gap_eV": 7.7, "gap_is_direct": false, "least_direct_gap_eV": 7.72, "density_g_per_cm3": 4.43, "volume_Å3_per_atom": 19.62, "magnetic_order": "none", "dimensions_of_bonding": 3, "is_polar": false, "nearest_neighbours_Å": {"Zr–F": 2.02, "Cs–F": 3.1}, "neighbours": {"Cs": "12 F (3 at 3.10, 6 at 3.23 and 3 at 3.30 Å) [CsF₁₂ anticuboctahedron]", "Zr": "6 F at 2.02 Å [ZrF₆ octahedron]", "F": "1 Zr at 2.02 Å and 4 Cs (1 at 3.10, 2 at 3.23 and 1 at 3.30 Å)"}, "shortest_distances_of_other_pairs_Å": {"Cs–Zr": 3.99}, "lowest_mixture_of_other_formulas": [{"formula": "Cs5Zr2F13", "space_group": "C2/m", "share_of_atoms": 0.741, "formation_energy_eV_per_atom": -3.592, "structure_is_by_analogy": true}, {"formula": "CsZrF5", "space_group": "Cmce", "share_of_atoms": 0.259, "formation_energy_eV_per_atom": -3.848, "structure_is_by_analogy": true}], "energy_above_that_mixture_meV_per_atom": -36}, "measured": ["Measured at an unlisted temperature: a = 6.410 Å and c = 5.010 Å (Bode and Teufer, Zeitschrift für anorganische und allgemeine Chemie 283, 18, 1956; COD 1534287). The relaxed volume is 1.0% smaller. In the measured cell, the relaxed fractional coordinates put every atom within 0.16 Å of its measured place.", "Measured: volume 19.81 Å³/atom (diffraction)."], "notes_on_the_results": {"notes": ["Learned potentials relaxed some other structures of this formula and put them higher, and DFT didn't calculate them, so one may still be lower. The nearest are in space groups C2/c, Cmcm and P-31m, and are estimated to lie about 30, 30 and 60 meV per atom higher.", "The relaxed crystal is itself among the listed phases, one from the Materials Project, and the Materials Project or the COD lists a sample in its space group.", "No moments survive from a start with parallel spins.", "The band gap is indirect, from a point near k = (0, 0, 0.24) to Γ. The least direct gap lies at Γ. Here k is in the reciprocal axes of the conventional cell."]}, "run_times": {"relaxation_and_ground_state": ["r²SCAN single point, 2 runs (9 atoms): 6 s (60 k-points, spin-polarised) and 8 s (243 k-points) on 4 vCPUs (AMD EPYC).", "r²SCAN relaxation (9 atoms, 60 k-points, 5 steps): 9 s on 4 vCPUs (AMD EPYC).", "r²SCAN single point with band energies, 2 runs (9 atoms, 60 k-points): 7 s (bands at 69 k-points) and 7 s (bands at 21 k-points) on 4 vCPUs (AMD EPYC).", "Together these used 2.5 vCPU-minutes."]}}